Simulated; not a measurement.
{"formula": "Pu2Te4O11Cl2", "space_group": "P-1", "property": "magnetic ordering temperature, exchange couplings and magnons", "method": {"name": "r²SCAN+U (U = 1 eV on Pu) fit to collinear orders' energies, with a classical Monte Carlo", "program": "The DFT code and UppASD 6.0.2", "known_error": "Our tests had too few crystals with such spins to give its error."}, "notes": ["These values belong to the calculated collinear order, which may well not be the real one, and another order would have others.", "The couplings are from the energies of collinear orders, with the relaxed crystal held. 20 runs were made, in cells of up to 76 atoms. The k-meshes have 8 to 18 points.", "The Curie–Weiss temperature is much rougher than an ordering temperature, and can have the wrong sign where couplings compete.", "With the same couplings, quantum spins S would have mean-field and Curie–Weiss temperatures (S + 1)/S times as large as these classical ones.", "With a U the couplings and magnons may still be too strong. Classical spins order too low, which can hide that in the temperature.", "An element's sites are numbered as they come in the structure.", "The remaining notes are on the crystal's structure and ground state.", "r²SCAN+U can choose the wrong magnetic order, or give one to a crystal that really has none."], "caution": "Some of these results are doubtful; see the notes after them.", "values": {"curie_temperature_K": null}, "structure": {"cell": {"a": 8.105, "b": 9.655, "c": 10.562, "alpha": 110.36, "beta": 108.3, "gamma": 97.16}, "sites": [["Pu", "2i", 0.122, 0.3769, 0.3807], ["Pu", "2i", 0.3781, 0.1145, 0.1189], ["Te", "2i", -0.0021, 0.2688, 0.9956], ["Te", "2i", 0.2027, 0.0361, 0.74], ["Te", "2i", 0.2552, 0.5056, 0.7901], ["Te", "2i", 0.4729, 0.7498, 0.444], ["Cl", "2i", 0.0953, 0.863, 0.371], ["Cl", "2i", 0.3542, 0.5926, 0.1041], ["O", "2i", 0.0574, 0.8438, 0.6771], ["O", "2i", 0.0759, 0.6095, 0.8364], ["O", "2i", 0.1092, 0.4975, 0.6049], ["O", "2i", 0.1664, 0.2555, 0.1643], ["O", "2i", 0.1808, 0.9039, 0.0615], ["O", "2i", 0.1584, 0.1344, 0.913], ["O", "2i", 0.3135, 0.5736, 0.4124], ["O", "2i", 0.3303, 0.333, 0.5587], ["O", "2i", 0.4026, 0.0106, 0.8814], ["O", "2i", 0.4316, 0.6754, 0.8367], ["O", "2i", 0.4569, 0.163, 0.3513]], "relaxed_in": "r²SCAN+U (U = 1 eV on Pu)", "starting_structure": "a measured one from the Crystallography Open Database"}, "ground_state": {"method": "r²SCAN+U", "program": "dft", "energy_above_hull_meV_per_atom": 0, "magnetic_order": "ferrimagnetic", "kind_of_order_is_decided_in_this_method": false}, "notes_on_the_results": {"notes": ["Because of the f moments of Pu, none of the figures below is given as a value.", "They are fitted to E = −Σ J e·e over pairs of unit vectors, so a positive J favours parallel spins. There are 10 couplings, out to 8.7 Å, which take in those of longer bonds. Of the couplings, 2 are too small to tell from none, and taken as none. The fit misses the energies by 0.02 meV per spin, where those energies span 2.0 meV per spin. So large a misfit could hide weak couplings that matter, so the results are rough. The spins are Pu1 4.0 and Pu2 4.0 μB, by the orders' net moments. Spin–orbit coupling is left out, and the functional describes the f moments of Pu badly, so what follows may be far from the truth. One of the orders lies 0.34 meV per spin below the calculated order.", "The chief couplings in meV, each with the first atom's number of such neighbours and how their spins lie: Pu2–Pu2 +0.20 (1 at 3.93 Å, parallel), −0.22 (1 at 5.64 Å, parallel); Pu1–Pu1 +1.87 (1 at 4.01 Å, parallel), +0.32 (1 at 5.66 Å, parallel); Pu1–Pu2 −0.76 (1 at 4.29 Å, opposed), +0.16 (1 at 5.59 Å, opposed), +0.05 (1 at 5.59 Å, opposed), +0.19 (1 at 5.66 Å, opposed).", "All of one atom's couplings add up to: Pu1 +2.54, Pu2 +0.34 meV. In such a sum each counts as positive where it favours this order. In the model, parallel spins lie 0.36 meV per spin above this order, with the structure held.", "Cooled in UppASD, the model ends in a spiral or canted state, 0.35 meV per spin below this order. That gain is 33.0% of the cooled state's energy. In that state the Pu1–Pu2 pairs at 5.59 Å that are opposed in this order have a mean cosine of +1.00, and the Pu1–Pu2 pairs at 5.66 Å that are opposed in this order have a mean cosine of +1.00.", "In a classical Monte Carlo (UppASD) the cooled state orders at 2.0 K, against 8.8 K in mean field. That state isn't the collinear order that was calculated. In one direction its order has next to no stiffness, since its layers or chains are hardly coupled or since couplings cancel, and a lone layer or chain of such spins never quite orders. So the Monte Carlo's figure is only an estimate: the temperature at which the order spreads across the finite sample that was simulated, or across one of its layers. Whether and where the real crystal orders would depend on its anisotropy and on quantum fluctuations, which are left out. The Curie–Weiss temperature is +2.8 K for these classical spins.", "The remaining notes are on the crystal's structure and ground state.", "The ground state's moments on plutonium are the spins alone, without the orbital moments that spin–orbit coupling brings. The real moments on plutonium, and their order, may be quite different, or they may vanish.", "The magnetic order is undecided, since the lowest states are too close to rank with confidence. Its opposed Pu moments are equal, as in an antiferromagnet, and it counts as ferrimagnetic only because no symmetry relates their sites.", "The gap depends on the order: in r²SCAN+U and on the same k-points, another state, with a net moment of 8.0 μB per formula unit, has a gap that is 0.16 eV narrower."]}, "run_times": {"this_property": ["r²SCAN+U single point, 20 runs (spin-polarised): from 68 s (38 atoms, 18 k-points) to 7.1 min (76 atoms, 8 k-points) on 16 vCPUs (AMD EPYC), summing to 86 min.", "UppASD, classical Heisenberg Monte Carlo temperature scan with the model's ground state (4 spins and 12 couplings per cell, supercells of some thousands of spins): 82 s on 16 vCPUs (AMD EPYC).", "Together these used 23 vCPU-hours."]}}